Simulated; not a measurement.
{"what": "The least recoil energy that knocks GaBr off a surface, as in sputtering and in the ion step of plasma atomic layer etching", "surface": "a rearranged form of amorphous InGaZnO₄ with OH, then modified (OH replaced by Br: 8 in the cell, or 6.9 per nm²)", "kick": "It's given to the group GaBr, led by its Ga, along the outward normal. All its atoms get the same velocity, whereas a real collision usually hits one. Of a recoil of the Ga alone, only 47% would be the motion of the group as a whole, so its threshold could be quite different.", "series": "Other records change the material, its ending, the modifier, its coverage, the kicked atoms or the angle.", "method": "Born–Oppenheimer molecular dynamics in plane-wave PAW DFT, with r²SCAN in VASP, a cutoff of 400 eV and no dipole correction. It has Γ alone, Gaussian smearing of 0.08 eV, whose free energy it follows, and the PAW files Br, Ga_d, H, In_d, O and Zn.", "search": "The kicked atoms are given one common velocity, and the rest start still, at 0 K. Velocity Verlet moves them on VASP's forces, with no thermostat and a time step that keeps each move under about 0.1 Å. As bonds stretch, the electrons are solved again from spin-polarised starts, and a lower state is taken. A trial near the threshold then goes back to about where that state became the lower. The energy that it still gains is added to the outward motion of the kicked atoms and their ligands. A trial ends once the leading atom has turned back, or has come clear, with whatever it carries, by 2.5 Å more than the covalent radii's sum and at least 4 Å, or by 0.8 Å less once it's over the whole slab and pulled by under 0.2 eV/Å. One that does neither in 1.6 ps or 700 steps, or that nears the slab's next image, counts as not leaving. One that is clear counts as leaving if it has energy to spare. That is its kinetic energy along the normal, less the binding that remains and the numerical drift of the total energy, of which a hot molecule, or one with atoms that weren't kicked, is charged only its rise's share. The binding comes from the slab and the fragment calculated apart, each neutral and as it stands. Kicks are tried until one that takes it off and one that doesn't lie within 6%. That assumes that a stronger kick never does less, which can fail where the atom runs into others or can take them with it. Where that seemed likely, a weaker kick was tried too.", "limits": "This is one site and one direction, and counts only the first flight. What leaves is taken to be neutral, and the electrons stay in their lowest state that was found. Their total spin is free to change, which a real flight may be too quick for, and would then cost more. There are no vibrations, which would spread the threshold, and no spin–orbit coupling, which would lower it for a heavy open-shell atom. It isn't the ion energy at which sputtering begins, since an ion passes on only part of its energy, and that has to be turned outwards.", "check_against_measurements": "Three thresholds in r²SCAN were checked against electron-beam damage. A threshold's largest part is the energy to free an atom, which was checked by 24 elements' cohesive energies, without zero-point or spin–orbit terms. In r²SCAN those are a mean of 0.36 eV (6%) off, and the differences between elements 0.51 eV (25%), of which 94% have the right sign. The three thresholds meet the marks that were set beforehand, and those differences miss theirs, of 20%. Neither check has a surface of this sort, so it's unchecked.", "slab": "Ga₁₂In₁₂Zn₁₂Br₈H₆O₄₇, over 116 Å². The slab was cut from a glass that the learned potential PET-MAD-S 1.6 quenched from the melt, and that r²SCAN+rVV10 relaxed to zero stress. Its lower part is held, and carries three split water molecules. That potential placed the water, and annealed the slab, and r²SCAN+rVV10 then chose among several forms. This is one patch of 1.2 nm² of one glass, whose sites differ from each other and from other patches'. All that, and any count in its name, describes the surface as it was first made. A further search with nothing added, on learned potentials and then in DFT, found a rearranged form, which is the start here. Its energy against the first, in eV a cell, is -0.44 in r²SCAN+rVV10, -0.20 in RPBE and -0.43 in rev-vdW-DF2. Back bonds broken: 3 Ga–O, 2 In–O and 1 Zn–O. New ones: 2 In–O, 1 Ga–O and 1 Zn–O. A real surface needn't have this form. The modified layer is the lowest, in r²SCAN+rVV10 in our DFT code, of those that learned potentials proposed after 8,922 trial structures. A plasma leaves a layer that is less ordered, and often thicker. Its lattice is r²SCAN+rVV10's, from our DFT code. Its free atoms were relaxed in r²SCAN in VASP, to a largest force of 0.03 eV/Å.", "threshold_in_r²SCAN": {"eV": 17.6, "between_eV": [17.16, 18.13], "found": "as the middle of those two kicks, to within 2.7%", "the_Ga_leaves_just_above_it_as": "GaBr, so stretched that it may come apart", "ratio_to_the_frozen_removal_energy": 2.45}, "doubts": ["Some of these results are doubtful; see the notes after them."], "the_kicked_atoms": {"about": "In r²SCAN, before the kick. Bonds are judged by distance, up to 1.25 times the covalent radii's sum, but none is counted between a compound's cations, and only one for an H on a non-metal. Bader's charges scatter by about 0.1 e between like atoms.", "kicked_mass_Da": 149.6, "depth_of_the_Ga_under_the_highest_atom_Å": 1.76, "bonds_to_the_rest_Å": {"Ga–O": [1.82, 1.86], "Ga–Br": [2.42]}, "bonds_within_the_group_Å": {"Ga–Br": [2.27]}, "in_the_way": "Going straight, a kicked Ga would pass 1.93 Å from Br 91. They're 2.42 Å apart at rest, and their covalent radii sum to 2.42. So it probably has to squeeze past, and the threshold may not be a measure of its bonds alone.", "Bader_charges_e": {"the_kicked_Ga": 1.64, "the_whole_group": 1.16, "mean_of_the_atoms_that_hold_it": {"Br": -0.46, "O": -1.27}}, "the_slab's_gap_on_these_k_points_eV": 1.9}, "frozen_removal_energy": {"about": "The energy to take the kicked atoms far away with every atom frozen, theirs and the slab's, as single points on the r²SCAN structure. The slab and the free atoms are each neutral, and each the lowest that a few starting spins led to. The other methods start from r²SCAN's electronic states, and only rVV10 has long-range dispersion. Nothing relaxes, so it's more than a desorption energy.", "eV": {"r²SCAN": 7.21, "r²SCAN+rVV10": 7.62, "PBEsol": 6.95, "RPBE": 5.43, "HSE06": 7.23}, "the_methods": "agree that it costs energy", "spread_eV": 2.19, "spread_%_of_r²SCAN's": 30.4, "moments_in_r²SCAN_μB": {"free GaBr": 0, "the slab that is left": 2.0}}, "trials_in_r²SCAN": [{"kick_eV": 10.4, "outcome": "the Ga turned back", "after_fs": 309, "steps_calculated": 108, "highest_rise_of_the_group's_centre_Å": 3.72, "drift_of_the_total_energy_%_of_the_kick": 3.6}, {"kick_eV": 13.0, "outcome": "the Ga turned back", "after_fs": 324, "steps_calculated": 129, "highest_rise_of_the_group's_centre_Å": 4.61, "gained_by_changes_of_spin_state_eV": 0.06, "drift_of_the_total_energy_%_of_the_kick": 2.6}, {"kick_eV": 16.25, "outcome": "the Ga turned back", "kicked_atoms_that_tore_off_the_Ga": ["Br"], "others_that_flew_clear_and_were_taken_out": ["Br, with 4.72 eV along the normal"], "after_fs": 246, "steps_calculated": 116, "highest_rise_of_the_group's_centre_Å": 4.27, "gained_by_changes_of_spin_state_eV": 0.02, "drift_of_the_total_energy_%_of_the_kick": 1.4}, {"kick_eV": 17.16, "outcome": "the Ga turned back", "kicked_atoms_that_tore_off_the_Ga": ["Br"], "others_that_flew_clear_and_were_taken_out": ["Br, with 5.28 eV along the normal"], "after_fs": 224, "steps_calculated": 108, "highest_rise_of_the_group's_centre_Å": 4.87, "gained_by_changes_of_spin_state_eV": 0.02, "drift_of_the_total_energy_%_of_the_kick": 0.7}, {"kick_eV": 18.13, "outcome": "GaBr leaves, and is so stretched that it may come apart", "kicked_atoms_that_tore_off_the_Ga": ["Br"], "after_fs": 224, "steps_calculated": 107, "highest_rise_of_the_group's_centre_Å": 6.16, "kinetic_energy_along_the_normal_eV": 5.97, "binding_that_remains_eV": 0.95, "spare_eV": 4.96, "gained_by_changes_of_spin_state_eV": 0.02, "drift_of_the_total_energy_%_of_the_kick": 0.5}, {"kick_eV": 20.23, "outcome": "GaBr leaves", "after_fs": 135, "steps_calculated": 76, "highest_rise_of_the_group's_centre_Å": 5.29, "kinetic_energy_along_the_normal_eV": 9.46, "binding_that_remains_eV": 0.56, "spare_eV": 8.82, "gained_by_changes_of_spin_state_eV": 0.02, "drift_of_the_total_energy_%_of_the_kick": 0.5}, {"kick_eV": 25.19, "outcome": "GaBr leaves", "after_fs": 109, "steps_calculated": 71, "highest_rise_of_the_group's_centre_Å": 5.17, "kinetic_energy_along_the_normal_eV": 14.81, "binding_that_remains_eV": 0.33, "spare_eV": 14.41, "gained_by_changes_of_spin_state_eV": 0.01, "drift_of_the_total_energy_%_of_the_kick": 0.3}], "the_slowest_flight_that_left": {"about": "In r²SCAN, after the kick of 18.13 eV. The rise, the kinetic energy and the pull are along the normal, for the centre of mass of the kicked atoms with any ligands that hung on them, less any that have broken away. Their moment is that within the PAW spheres, which hold only part of it.", "columns": ["fs", "rise_Å", "kinetic_energy_eV", "the_cell's_potential_energy_eV", "pull_back_eV_per_Å", "moment_μB"], "rows": [[12.31, 0.58, 16.29, 1.61, 5.16, 0.0], [23.55, 1.08, 13.65, 3.24, 5.1, 0.0], [34.89, 1.53, 11.62, 4.17, 3.87, 0.0], [48.28, 2.03, 9.82, 5.42, 3.29, 0.0], [63.94, 2.57, 8.45, 6.96, 1.73, 0.34], [78.09, 3.02, 7.9, 7.66, 0.95, 0.46], [94.97, 3.55, 7.45, 8.45, 0.77, 0.4], [110.43, 4.03, 7.16, 8.65, 0.54, 0.34], [126.46, 4.51, 6.94, 8.96, 0.38, 0.33], [143.01, 5.0, 6.74, 9.3, 0.44, 0.33], [160.13, 5.5, 6.54, 9.65, 0.33, 0.33], [177.87, 6.02, 6.36, 9.98, 0.3, 0.32]], "hardest_pull_eV_per_Å": 5.53, "at_a_rise_of_Å": 0.75, "as_GaBr_comes_clear": {"angle_from_the_normal_deg": 7, "kinetic_energy_of_its_sideways_motion_eV": 0.09, "kinetic_energy_of_its_rotation_and_vibration_eV": 0.35, "kinetic_energy_of_the_slab_eV": 1.3, "largest_move_of_an_atom_of_the_slab_Å": 1.36}}, "tests_of_the_method": {"The frozen removal energy in r²SCAN on a shifted 2×2 mesh": {"eV": 7.28, "difference_eV": 0.06, "difference_%": 0.9}}, "structure": {"about": "In Å, with atoms counted from 0.", "cell": [[10.829, 0.0, 0.0], [0.318, 10.751, 0.0], [0.0, 0.0, 25.9]], "symbols": ["O", "O", "Zn", "Zn", "O", "In", "In", "O", "O", "O", "Zn", "O", "O", "In", "Ga", "Ga", "O", "O", "O", "O", "O", "Zn", "O", "In", "In", "O", "O", "O", "O", "In", "O", "In", "Zn", "O", "Ga", "Zn", "In", "O", "Zn", "O", "O", "H", "H", "O", "H", "H", "O", "H", "H", "In", "O", "O", "O", "O", "Ga", "O", "O", "Zn", "O", "O", "Ga", "O", "O", "O", "O", "Ga", "Ga", "In", "Zn", "Zn", "In", "In", "Ga", "O", "O", "Ga", "O", "O", "Zn", "O", "Zn", "O", "O", "O", "O", "Ga", "Ga", "Ga", "O", "Br", "Br", "Br", "Br", "Br", "Br", "Br", "Br"], "positions": [[8.868, 9.608, 3.05], [4.489, 2.702, 5.114], [3.717, 7.121, 3.902], [6.086, 3.032, 4.03], [6.423, 4.947, 3.963], [3.377, 4.463, 5.578], [2.622, 1.39, 5.402], [1.716, 3.176, 5.243], [3.888, 10.652, 4.162], [0.259, 7.92, 5.051], [0.766, 6.134, 4.088], [2.601, 5.678, 4.016], [10.501, 5.272, 5.447], [7.698, 0.346, 4.124], [4.83, 9.322, 5.173], [9.493, 8.29, 4.071], [5.386, 7.717, 4.442], [3.435, 8.628, 6.243], [8.09, 4.944, 6.619], [6.345, 10.305, 5.376], [8.415, 7.617, 5.45], [1.709, 9.127, 5.236], [9.246, 10.39, 5.787], [6.727, 6.307, 5.645], [10.23, 7.105, 6.838], [7.258, 2.042, 5.269], [2.184, 5.177, 7.183], [3.678, 0.929, 7.12], [9.913, 2.411, 6.734], [0.573, 3.853, 6.89], [4.987, 5.459, 6.582], [7.68, 9.351, 6.783], [4.381, 7.154, 7.381], [0.994, 0.127, 5.881], [10.218, 0.599, 6.681], [8.079, 2.971, 6.749], [5.629, 1.426, 6.6], [6.286, 7.765, 7.385], [2.419, 8.978, 7.968], [6.467, 2.804, 7.964], [10.09, 6.826, 2.95], [9.985, 6.903, 2.0], [9.552, 5.044, 5.396], [6.706, 1.677, 2.732], [6.159, 1.301, 2.038], [6.772, 5.285, 3.134], [2.513, 8.651, 3.381], [1.832, 8.44, 2.737], [3.297, 10.146, 3.561], [2.439, 5.513, 9.316], [0.59, 8.458, 7.876], [3.379, 7.385, 8.957], [10.179, 5.547, 8.378], [6.996, 5.754, 9.201], [10.277, 9.286, 9.11], [8.803, 8.303, 8.35], [6.654, 0.121, 7.96], [5.574, 4.549, 8.307], [2.947, 10.168, 9.355], [1.508, 2.234, 8.104], [2.949, 1.245, 8.875], [9.988, 0.294, 8.513], [4.221, 4.521, 9.707], [4.515, 1.618, 9.86], [8.891, 3.326, 9.355], [8.41, 4.872, 8.465], [7.147, 7.612, 9.181], [6.694, 1.315, 9.582], [4.129, 8.758, 10.137], [9.063, 0.712, 12.355], [1.095, 2.799, 12.179], [10.731, 2.081, 9.442], [4.765, 3.176, 10.836], [8.192, 7.834, 10.946], [1.681, 1.468, 10.705], [8.383, 3.388, 11.323], [7.795, 0.129, 10.974], [0.994, 4.023, 10.247], [11.462, 7.953, 11.843], [9.913, 2.247, 11.414], [1.766, 10.382, 11.021], [6.621, 3.013, 10.862], [6.008, 8.828, 10.103], [9.12, 5.145, 11.389], [10.877, 9.485, 10.824], [8.288, 6.564, 12.253], [7.195, 9.359, 11.443], [-0.246, 5.374, 10.279], [0.996, 6.666, 10.504], [7.944, 2.562, 13.676], [0.66, 4.405, 14.014], [9.612, -3.169, 13.707], [3.82, 3.073, 12.962], [6.536, 9.656, 13.62], [6.333, 5.88, 13.187], [3.042, 8.638, 12.401], [11.093, 0.347, 13.666]], "held_atoms": [0, 1, 2, 3, 4, 5, 6, 7, 8, 9, 10, 11, 12, 13, 14, 15, 16, 17, 18, 19, 20, 21, 22, 23, 24, 25, 26, 27, 28, 29, 30, 31, 32, 33, 34, 35, 36, 37, 38, 39, 40, 41, 42, 43, 44, 45, 46, 47, 48], "kicked_atoms": [85, 94], "direction_of_the_kick": [0, 0, 1], "moves_of_over_0.2_Å_by_the_end_of_the_trial_at_18.13_eV": {"O 50": [0.05, -0.13, 0.15], "O 64": [-0.08, -0.21, -0.14], "Ga 66": [0.12, -0.02, 0.22], "O 73": [0.26, 0.3, 0.05], "O 74": [-0.19, -0.07, 0.09], "O 76": [-0.27, -0.06, 0.38], "Zn 78": [-0.15, -0.01, 0.31], "O 82": [0.03, -0.06, 0.23], "O 83": [-0.28, 0.06, -0.38], "Ga 85": [-1.11, -0.19, 5.51], "Ga 86": [-0.22, -0.12, 0.37], "Ga 87": [0.03, 0.19, 0.07], "O 88": [0.06, 0.05, 0.33], "Br 89": [-0.15, 0.16, 0.11], "Br 91": [0.95, 0.42, 0.88], "Br 93": [-0.14, -0.08, 0.49], "Br 94": [1.39, 0.38, 8.88], "Br 96": [-0.03, 0.23, 0.11]}}, "notes_on_the_results": {"doubts": ["A kick of 16.25 eV already tears Br off the Ga, which stays. So the kick that the Ga needs doesn't show how strongly it's held."]}, "run_times": ["r²SCAN relaxation in VASP (97 atoms): 1,063 s on 16 vCPUs (AMD EPYC).", "single point in VASP (r²SCAN), 7 runs (95 to 97 atoms): 234 to 5,134 s each on 16 vCPUs (AMD EPYC, Intel Xeon).", "single points of a free atom or molecule in VASP, in several spin states (r²SCAN), 4 runs (2 atoms): 68 to 178 s each on 16 vCPUs (AMD EPYC, Intel Xeon).", "a leg of a r²SCAN trajectory in VASP, 38 runs (97 atoms): 1,706 to 8,397 s each on 16 vCPUs (AMD EPYC, Intel Xeon).", "single points in VASP (r²SCAN, r²SCAN+rVV10, PBEsol, RPBE), 2 runs (95 to 97 atoms): 364 to 2,315 s each on 16 vCPUs (AMD EPYC).", "single points of a free atom or molecule in VASP, in several spin states (r²SCAN, r²SCAN+rVV10, PBEsol, RPBE) (2 atoms): 85 s on 16 vCPUs (AMD EPYC).", "r²SCAN single point in VASP, with Bader's charges by critic2 (97 atoms): 207 s on 16 vCPUs (AMD EPYC).", "single points in VASP (r²SCAN, HSE06), 2 runs (95 to 97 atoms): 1,053 to 3,046 s each on 16 vCPUs (AMD EPYC).", "single points of a free atom or molecule in VASP, in several spin states (r²SCAN, HSE06) (2 atoms): 101 s on 16 vCPUs (Intel Xeon)."]}